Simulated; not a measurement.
{"formula": "Na6OsO6", "space_group": "R-3", "property": "refractive index and optical absorption", "method": {"name": "r²SCAN by independent particles, moved to HSE06's gap, without excitons, local fields, phonons or spin–orbit coupling", "program": "dft", "known_error": "We have no test on magnets, and in our tests on 54 other crystals with direct gaps over 1.2 eV, it missed the refractive index measured below the gap by 3% on average."}, "notes": ["Spin–orbit coupling, which is left out, may change the gap and this spectrum.", "The onsets share the error of HSE06's gap. In our one test on a magnet of a 4d or 5d metal HSE06's gap was about 2 eV wider than the measured one, and in 44 magnetic insulators of 3d metals it missed by 0.7 eV on average.", "The remaining notes are on the crystal's structure and ground state.", "The magnetic orders were compared without spin–orbit coupling, which is strong on Os, and can change which is lowest.", "r²SCAN can choose the wrong magnetic order, or give one to a crystal that really has none."], "caution": "Some of these results are doubtful; see the notes after them.", "structure": {"cell": {"a": 8.82, "c": 7.362}, "sites": [["Na", "18f", 0.0471, 0.2609, 0.6695], ["Os", "3a", 0, 0, 0], ["O", "18f", 0.0447, 0.1978, 0.1549]], "relaxed_in": "r²SCAN", "starting_structure": "a calculated one, made by putting other elements into a structure from the Materials Project or the Crystallography Open Database and relaxing it with the learned potential PET-OMat"}, "values": {"refractive_index_at_long_wavelengths": 2.31, "electronic_permittivity": 5.38, "refractive_index_at_589_nm": 1.23, "refractive_index_at_589_nm_by_polarisation": {"across c": 1.22, "along c": 1.88}, "birefringence_at_long_wavelengths": 0.558, "birefringence_at_589_nm": 1.965, "abbe_number": null, "onset_of_direct_absorption_at_1_per_μm_eV": 1.5, "onset_above_band_gap_eV": 0.02, "onset_of_direct_absorption_at_10_per_μm_eV": 1.51, "direct_absorption_at_589_nm_per_μm": 0, "efficiency_of_an_ideal_solar_cell_0.5_μm_thick_by_direct_absorption_percent": 19.2}, "ground_state": {"method": "r²SCAN", "program": "dft", "energy_above_hull_meV_per_atom": 0, "magnetic_order": "antiferromagnetic"}, "notes_on_the_results": {"notes": ["Every transition is moved up by 1.24 eV, which makes the least direct gap 1.50 eV, as in HSE06. That is also its band gap, to within 0.02 eV.", "The transition across r²SCAN's least direct gap is weak: its Kane energy 2|p|²/m is 0.04 eV, as a mean over polarisations. No transition at that point up to 3.0 eV higher has a mean Kane energy of 1 eV. But absorption is strong just above that gap, so the transition across the least direct gap doesn't describe the edge.", "Some polarisation reaches 1 per μm at 1.50 eV, and at 1.64 eV all of them do, a spread of 0.14 eV.", "Up to 8 eV, the mean ε₂, smoothed by 0.1 eV, has 6 peaks, of which the lowest in energy and the most prominent are 14 at 1.6 eV, 1.3 at 2.8 eV, 6.8 at 4.6 eV and 3.6 at 7.9 eV.", "Light of 589 nm lies above the direct gap, so the index there is the real part of a complex one, which we haven't tested and which can change fast with the wavelength. The mean index rises by 1.2331 from 656 to 486 nm, for an Abbe number of 0.2, which doesn't count, since the crystal absorbs at or near those wavelengths.", "The mean indices, the absorption, its onsets and the efficiency are from n and k averaged over the three principal polarisations, whose permittivities are the eigenvalues of the complex tensor. The electronic permittivity is the mean of those eigenvalues in the static limit, and so needn't be the mean index squared. At 589 nm the three polarisations have indices of 0.23, 1.26 and 2.20, and coefficients 4πk/λ of 0.01, under 0.01 and under 0.01 per μm. The calculated state has less symmetry than the space group, so the principal polarisations aren't those that the space group singles out, and this spectrum is that of one domain. A figure across c is from ε averaged over that plane. The onsets that are given for single polarisations are for linear ones, which needn't be these. Where the polarisations differ much, a real film or powder can be far from their mean, depending on its grains' size and orientation. Strong transitions at lower photon energies push at least one polarisation's ε₁ near or below zero there. Local fields and those transitions' lifetimes would move and weaken that resonance, so the values at this wavelength are only rough.", "Sunlight (AM1.5G) offers 29.6 mA/cm² above the band gap of 1.48 eV, of which a film 500 nm thick on a mirror, with no reflection at its front, absorbs 17.8. With only the radiative loss of a perfect absorber with that gap, a film's efficiency would be 19.2%. That is as uncertain as the absorption near the edge.", "At photon energies where a polarisation has a negative ε₁ and an ε₂ under 0.05, it reflects light and hardly absorbs it, so its k counts as zero in the absorption, the onsets and the efficiency. That holds for a uniform film, and for these smeared lines, which have no far tails. Lines with tails could absorb much of that light, and so could a film of very fine grains, unless all three ε₁ are negative. Counting that k would raise the efficiency from 19.2 to 25.9%.", "The shift exceeds the gap that it corrects, so the strength of the absorption near the edge is uncertain. Where that absorption is strong, the index is uncertain too, even at long wavelengths. In a magnet one shift for all transitions is crude, and those within an ion's own shell, which colour many such crystals, are missing. Its magnetic order, with its orbitals, has less symmetry than the given structure, and so adds to any difference between polarisations. Domains, or warmth, would average that part out. If p, d or f levels of Os form a band edge, spin–orbit coupling mixes them, which can brighten a weak or forbidden transition, though not one that parity forbids, and can shrink the spread between polarisations.", "The order of its spins splits polarisations that the given structure makes alike, so the spread of the onsets is unsure, and the birefringence may owe something to that order.", "HSE06 can hold up moments and open a false gap in a compound of a 4d or 5d metal that is really a metal, as many ruthenates and molybdates are.", "The remaining notes are on the crystal's structure and ground state.", "In its magnetic order, a distortion strains the crystal by up to 0.4% and shifts atoms by up to 0.03 Å, which is averaged out in the structure that is given.", "Without a U, the gap in r²SCAN of a compound with moments on an open d shell can be several times too narrow."]}, "run_times": {"this_property": ["HSE06 single point with band energies (26 atoms, 24 k-points, bands at 7 k-points, spin-polarised): 3.1 min on 16 vCPUs (Intel Xeon).", "r²SCAN single point with independent-particle optics (26 atoms, 140 k-points, 190 bands, k·p interpolation between the k-points, spin-polarised): 59 s on 16 vCPUs (AMD EPYC).", "r²SCAN single point with independent-particle optics (26 atoms, 140 k-points, 1 k-point for the optics, 40 empty bands, spin-polarised): 74 s on 16 vCPUs (AMD EPYC).", "Together these used 85 vCPU-minutes."]}}